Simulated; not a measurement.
{"formula": "ZnMo2O7", "space_group": "P2_1", "property": "electric field gradients and quadrupole couplings", "method": {"name": "r²SCAN", "program": "dft", "known_error": "In our tests on 74 crystals, 83 quadrupole couplings of various elements lay typically 10% from the measured ones, and within 25% four times in five, though small ones can be far off."}, "notes": ["The gradients are for atoms at rest. Vzz is the tensor's principal value of largest size. A coupling is the size of eQVzz/h, for the isotope's tabulated quadrupole moment Q (Stone, IAEA, INDC(NDS)-0833, 2021). A site's number counts its element's sites in the structure's order.", "The remaining notes are on the crystal's structure and ground state.", "In a wide-gap oxide of Ti, V, Nb, Ta, Mo or W, the gap in r²SCAN is typically 0 to 15% below the measured edge of absorption, by our tests."], "caution": "Some of these results are doubtful; see the notes after them.", "values": {"sites": {"Zn": {"Vzz_1e21_V_per_m2": 3.84, "asymmetry": 0.4, "Vzz_axis": "towards a neighbouring O", "isotope": "67Zn", "quadrupole_coupling_size_MHz": 11.3, "highest_NQR_line_MHz": 3.3}, "Mo1": {"Vzz_1e21_V_per_m2": -2.35, "asymmetry": 0.83, "isotope": "95Mo", "quadrupole_coupling_size_MHz": 1.25, "highest_NQR_line_MHz": 0.34}, "Mo2": {"Vzz_1e21_V_per_m2": 6.35, "asymmetry": 0.75, "isotope": "95Mo", "quadrupole_coupling_size_MHz": 3.38, "highest_NQR_line_MHz": 0.931}, "O1": {"Vzz_1e21_V_per_m2": 3.29, "asymmetry": 0.96, "isotope": "17O", "quadrupole_coupling_size_MHz": 2.04, "highest_NQR_line_MHz": 0.543}, "O2": {"Vzz_1e21_V_per_m2": -2.38, "asymmetry": 0.73, "isotope": "17O", "quadrupole_coupling_size_MHz": 1.47, "highest_NQR_line_MHz": 0.407}, "O3": {"Vzz_1e21_V_per_m2": 4.46, "asymmetry": 0.41, "isotope": "17O", "quadrupole_coupling_size_MHz": 2.76, "highest_NQR_line_MHz": 0.802}, "O4": {"Vzz_1e21_V_per_m2": 3.81, "asymmetry": 0.73, "isotope": "17O", "quadrupole_coupling_size_MHz": 2.36, "highest_NQR_line_MHz": 0.653}, "O5": {"Vzz_1e21_V_per_m2": -2.43, "asymmetry": 0.93, "isotope": "17O", "quadrupole_coupling_size_MHz": 1.51, "highest_NQR_line_MHz": 0.403}, "O6": {"Vzz_1e21_V_per_m2": 6.63, "asymmetry": 0.22, "isotope": "17O", "quadrupole_coupling_size_MHz": 4.1, "highest_NQR_line_MHz": 1.22}, "O7": {"Vzz_1e21_V_per_m2": -2.31, "asymmetry": 0.97, "isotope": "17O", "quadrupole_coupling_size_MHz": 1.43, "highest_NQR_line_MHz": 0.379}}}, "structure": {"cell": {"a": 5.303, "b": 8.843, "c": 7.757, "beta": 84.76}, "sites": [["Zn", "2a", 0.148, 0, 0.3988], ["Mo", "2a", 0.3249, 0.4749, 0.8893], ["Mo", "2a", 0.3853, 0.6155, 0.3385], ["O", "2a", 0.0248, 0.5058, 0.8195], ["O", "2a", 0.1965, 0.4894, 0.4658], ["O", "2a", 0.2543, 0.7882, 0.409], ["O", "2a", 0.3099, 0.0889, 0.5983], ["O", "2a", 0.4023, 0.2853, 0.8654], ["O", "2a", 0.3266, 0.5333, 0.1191], ["O", "2a", 0.4558, 0.0772, 0.244]], "relaxed_in": "r²SCAN", "starting_structure": "a calculated one from the Alexandria database"}, "ground_state": {"method": "r²SCAN", "program": "dft", "energy_above_hull_meV_per_atom": 52, "magnetic_order": "none"}, "notes_on_the_results": {"notes": ["Where the asymmetry is near 1, Vzz's sign and axis say little.", "The remaining notes are on the crystal's structure and ground state.", "The crystal's relaxation moved far from the starting structure."]}, "run_times": {"this_property": ["r²SCAN single point with electric field gradients (20 atoms, 120 k-points): 16 s on 16 vCPUs (AMD EPYC)."]}}